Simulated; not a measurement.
{"formula": "CrMn2Pt", "space_group": "P4/mmm", "property": "magnetic ground state among collinear orders", "method": {"name": "r²SCAN", "program": "dft", "known_error": "On metals of V to Ni other than oxides and halides in our tests, it told rightly whether a magnet has a net moment or is an antiferromagnet in 82 of 96, made strong magnets' net moments 14% too large on average, and gave moments to 13 of 22 that have no magnetic order. Its competing phases and elements may have used any of our builds. Put on one zero, their energies agreed within 0.13 meV per atom in nine of ten, but about one magnetic run in fifty ended in another state."}, "notes": ["The moments are spins alone, and a site's is that within a sphere whose radius is about 0.4 of its atom's shortest bond.", "The values with spin–orbit coupling rest on a further run, with no atom moved and the spins started along c. All the others leave it out.", "Moments that are too large can reverse the polarisation's sign, as they do in iron.", "In our tests r²SCAN made most magnetic metals' net moments too large, a few by over half. A weak moment can be several times too large, and even a large one may not be real.", "r²SCAN's large moments on Mn made several metals' volumes over 5% too large in our tests."], "caution": "Some of these results are doubtful; see the notes after them.", "structure": {"cell": {"a": 3.944, "c": 3.697}, "sites": [["Cr", "1a", 0, 0, 0], ["Mn", "2e", 0, 0.5, 0.5], ["Pt", "1c", 0.5, 0.5, 0]], "relaxed_in": "r²SCAN", "starting_structure": "a calculated one from the Alexandria database"}, "values": {"magnetic_order": "ferrimagnetic", "kind_of_order_is_decided_in_this_method": true, "net_moment_μB_per_formula_unit": 4.0, "magnetisation_T": 0.81, "site_moments_μB": {"Cr": -3.37, "Mn": 3.73, "Pt": 0.16}, "spin_polarisation_at_fermi_level_percent": -41, "with_spin_orbit": {"sizes_of_spin_moments_μB": {"Cr": 3.36, "Mn": 3.73, "Pt": 0.16}, "net_spin_moment_μB_per_formula_unit": 3.99}, "without_it_on_the_same_k_points": {"sizes_of_spin_moments_μB": {"Cr": 3.37, "Mn": 3.73, "Pt": 0.16}, "net_spin_moment_μB_per_formula_unit": 3.99}, "list_of_orders": [{"order": "the ground state's order (spins opposed in all of the Cr–Mn pairs at 2.70 Å, none of the Mn–Mn pairs at 2.79 Å and none of the Cr–Cr pairs at 3.69 Å)", "energy_meV_per_magnetic_atom": 0}, {"order": "spins opposed in 3/4 of the Cr–Mn pairs at 2.70 Å, half of the Mn–Mn pairs at 2.79 Å and none of the Cr–Cr pairs at 3.69 Å", "energy_meV_per_magnetic_atom": 144}, {"order": "spins opposed in half of the Cr–Mn pairs at 2.70 Å, all of the Mn–Mn pairs at 2.79 Å and none of the Cr–Cr pairs at 3.69 Å", "energy_meV_per_magnetic_atom": 181}]}, "ground_state": {"method": "r²SCAN", "program": "dft", "energy_above_hull_meV_per_atom": 0}, "notes_on_the_results": {"notes": ["By their coarse meshes of k-points, the list's energies can be several meV off.", "The polarisation is averaged over about 0.1 eV, and is negative since it favours the minority spin.", "Spins are opposed in all of the Cr–Mn pairs at 2.70 Å and in none of the Mn–Mn pairs at 2.79 Å.", "This is the lowest state found from nine collinear starts. The list's distances and energies, per Cr or Mn atom, are from rougher runs with fewer k-points, on the structure relaxed from parallel spins. Some spins of a parallel start turned over by themselves, so there is no relaxed parallel state to compare with. The list leaves out further states, from +187 up."]}}